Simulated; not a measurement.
{"material": "amorphous Al₀.₇Y₀.₃O₁.₅ on Si", "family": "amorphous insulators on silicon, germanium and other cubic channels", "design": {"channel": "Si", "host": "Al", "guest": "Y", "share": 0.3, "nitrogen": 0}, "what": "one cell of amorphous Al₀.₇Y₀.₃O₁.₅", "formula": "Al32Y14O69", "method": "Quenched from the melt with the learned potential PET-MAD, which also gave the vibrations, and relaxed with its cell in r²SCAN (our DFT code). The gap with vibrations is from one snapshot, so its difference from the gap at rest is noisy. A gap is at Γ. It passes over one filled level for every 20 anions, and up to as many empty ones that are spread over fewer than ten atoms. Our DFT code is version 0.2.0, and VASP is version 6.6.1, in our patched build r10. PET-MAD gives forces in two ways, as the gradient of its energy and by a quicker direct prediction, which needn't agree with it. This cell was quenched with the gradient, and the glasses in the method's own check against measurements with the direct forces. The optical permittivity is from r²SCAN in VASP.", "check_against_measurements": {"summary": "This method failed its check, against internal photoemission from one group on 12 channels and photoemission from seven groups on silicon. Between channels, a change in the insulator's conduction edge over the channel's valence edge was 0.68 eV off (root mean square), where 0.5 was allowed and predicting no change gives 0.70. A change of insulator was 0.69 eV off for electrons, against 0.64, and 0.87 for holes, against 0.92. Without silica, both were about twice as far off as predicting no change. Against internal photoemission, the conduction edges of insulators other than silica lay 0.5 eV too low on silicon, on average, and 0.5 eV too high on germanium. Barriers for holes were 0.7 eV too high on average, and Al₂O₃'s and HfO₂'s on silicon 0.9 to 2.3 eV too high. Nine of the alloy channels weren't compared, SiGe among them. The channel's gap, which the barrier for electrons subtracts, is unchecked, as are the density, the permittivity and the bonds.", "properties": {}}, "caveats": ["By our own rule, a cell is partly crystallised if its cations' strongest Bragg peak is over half a perfect crystal's. Glassy ones have 0.15 to 0.4 of it, and some lie between.", "The hybrid's gaps of these glasses can miss those of real films by about 2 eV either way. Silica's is 9.9 eV against a measured 8.9 (Afanas'ev and Stesmans, 2000)."], "quench_ps": 13.8, "partly_crystallised": false, "density_g_cm3": 3.549, "optical_permittivity_zz": 2.945, "gap_ev": {"r2scan": 4.309, "hse06": 5.331, "dielectric_dependent_pbe0": 6.909, "dielectric_dependent_pbe0_with_vibrations": 6.603}, "cations": {"Al": {"anions_around": 4.188, "median_bond_angstrom": 1.779}, "Y": {"anions_around": 6.571, "median_bond_angstrom": 2.322}}, "largest_force_left_ev_angstrom": 0.036, "structure_from_learned_potential": {"lattice_angstrom": [[11.437, 0.0, 0.0], [0.0, 11.437, 0.0], [0.0, 0.0, 11.437]], "sites_fractional": [["Al", 0.7478, 0.3161, 0.8481], ["O", 0.3628, 0.8633, 0.5238], ["O", 0.5785, 0.9701, 0.2342], ["O", 0.2739, 0.6643, 0.9122], ["O", 0.4501, 0.0348, 0.6587], ["O", 0.886, 0.9705, 0.7648], ["Al", 0.4612, 0.3476, 0.8642], ["Al", 0.5666, 0.8243, 0.3039], ["O", 0.0821, 0.3545, 0.6114], ["Y", 0.1316, 0.5411, 0.5634], ["O", 0.1204, 0.4584, 0.9736], ["O", 0.0753, 0.4855, 0.3563], ["Y", 0.2979, 0.8655, 0.9336], ["Y", 0.1823, 0.8267, 0.6203], ["Y", 0.0871, 0.6826, 0.2948], ["O", 0.7313, 0.5831, 0.7241], ["O", 0.5828, 0.1497, 0.0735], ["Y", 0.247, 0.1691, 0.1513], ["O", 0.7698, 0.3238, 0.9984], ["O", 0.0552, 0.7187, 0.5263], ["Al", 0.4556, 0.8806, 0.6456], ["Al", 0.8879, 0.5407, 0.7697], ["O", 0.3598, 0.0891, 0.2869], ["O", 0.3795, 0.8138, 0.7602], ["Al", 0.5949, 0.5108, 0.7143], ["Al", 0.8146, 0.5681, 0.0626], ["O", 0.6965, 0.8272, 0.821], ["O", 0.935, 0.9488, 0.1661], ["O", 0.3835, 0.0162, 0.0618], ["O", 0.4625, 0.369, 0.0135], ["O", 0.6031, 0.868, 0.6101], ["O", 0.897, 0.6751, 0.3628], ["O", 0.2632, 0.2121, 0.6706], ["O", 0.0378, 0.164, 0.841], ["Al", 0.7206, 0.8856, 0.5109], ["Al", 0.5473, 0.6542, 0.0963], ["O", 0.1158, 0.8312, 0.8025], ["O", 0.7521, 0.0341, 0.5408], ["O", 0.8327, 0.7113, 0.1417], ["Al", 0.2077, 0.2887, 0.5502], ["Al", 0.5685, 0.5597, 0.4258], ["O", 0.5056, 0.7693, 0.0025], ["Y", 0.6723, 0.0143, 0.7374], ["O", 0.7673, 0.1679, 0.8041], ["O", 0.1612, 0.9741, 0.4942], ["O", 0.5083, 0.7012, 0.4168], ["Al", 0.0965, 0.0753, 0.4047], ["Al", 0.914, 0.1213, 0.7667], ["O", 0.257, 0.3506, 0.1874], ["O", 0.154, 0.8126, 0.1798], ["Al", 0.3674, 0.7627, 0.4072], ["Al", 0.8567, 0.8487, 0.077], ["Al", 0.8156, 0.2746, 0.1349], ["Y", 0.3503, 0.0792, 0.4765], ["O", 0.05, 0.528, 0.7589], ["Al", 0.6141, 0.8584, 0.9453], ["O", 0.4094, 0.8484, 0.2848], ["O", 0.4509, 0.2298, 0.5095], ["Al", 0.4858, 0.0985, 0.9711], ["Al", 0.7609, 0.7331, 0.722], ["Al", 0.8501, 0.1483, 0.5015], ["O", 0.1878, 0.1951, 0.433], ["Al", 0.448, 0.3765, 0.4975], ["O", 0.2167, 0.2242, 0.9705], ["O", 0.4511, 0.1918, 0.8505], ["O", 0.9111, 0.7141, 0.7599], ["O", 0.8979, 0.4916, 0.1669], ["O", 0.7089, 0.835, 0.3692], ["O", 0.8028, 0.7715, 0.5752], ["O", 0.3257, 0.4137, 0.8293], ["O", 0.4882, 0.5918, 0.7787], ["O", 0.7905, 0.1231, 0.1823], ["O", 0.8564, 0.3833, 0.751], ["O", 0.9418, 0.0954, 0.3884], ["O", 0.2545, 0.6644, 0.397], ["O", 0.7346, 0.346, 0.2431], ["Al", 0.3532, 0.6555, 0.7739], ["O", 0.9559, 0.8177, 0.968], ["Y", 0.3095, 0.4947, 0.0188], ["Y", 0.5744, 0.401, 0.1584], ["Y", 0.0697, 0.4153, 0.1535], ["O", 0.2926, 0.4141, 0.5041], ["O", 0.5512, 0.481, 0.5641], ["Y", 0.2959, 0.4948, 0.3056], ["Y", 0.0705, 0.6409, 0.9109], ["O", 0.6215, 0.7245, 0.2079], ["O", 0.66, 0.5506, 0.0641], ["O", 0.1833, 0.5741, 0.1653], ["O", 0.8839, 0.5628, 0.9276], ["O", 0.6054, 0.3765, 0.7986], ["O", 0.484, 0.4441, 0.3577], ["O", 0.439, 0.5605, 0.1538], ["O", 0.9312, 0.1807, 0.628], ["Al", 0.1574, 0.0989, 0.9079], ["Al", 0.9631, 0.8506, 0.8194], ["O", 0.9685, 0.2435, 0.1703], ["O", 0.2562, 0.6477, 0.6561], ["Y", 0.8588, 0.4531, 0.3576], ["O", 0.9134, 0.5221, 0.5615], ["Al", 0.9225, 0.3473, 0.6096], ["O", 0.5483, 0.9852, 0.8881], ["Al", 0.3593, 0.1227, 0.7463], ["Al", 0.9372, 0.098, 0.2289], ["Al", 0.088, 0.9378, 0.1443], ["Al", 0.9095, 0.6743, 0.5176], ["O", 0.1482, 0.9956, 0.0187], ["O", 0.2693, 0.0281, 0.8267], ["O", 0.8388, 0.304, 0.4821], ["O", 0.7046, 0.5705, 0.3624], ["Al", 0.7607, 0.7014, 0.2875], ["Y", 0.145, 0.3483, 0.8195], ["O", 0.1042, 0.0614, 0.2452], ["Al", 0.672, 0.0433, 0.136], ["Al", 0.4274, 0.9822, 0.2077], ["O", 0.7203, 0.9199, 0.0464]]}, "structure_after_r2scan": {"lattice_angstrom": [[11.479, -0.157, 0.126], [-0.157, 11.623, 0.163], [0.126, 0.163, 11.271]], "sites_fractional": [["Al", 0.7425, 0.3104, 0.8548], ["O", 0.3636, 0.8673, 0.5182], ["O", 0.5743, 0.9588, 0.2268], ["O", 0.2693, 0.6675, 0.9083], ["O", 0.4257, 0.0443, 0.6455], ["O", 0.897, 0.9742, 0.773], ["Al", 0.4579, 0.3294, 0.8865], ["Al", 0.565, 0.8184, 0.3024], ["O", 0.0802, 0.3573, 0.6101], ["Y", 0.1308, 0.5465, 0.5619], ["O", 0.1242, 0.4591, 0.9778], ["O", 0.0679, 0.4889, 0.3612], ["Y", 0.2688, 0.869, 0.9261], ["Y", 0.1825, 0.831, 0.6127], ["Y", 0.0873, 0.6837, 0.2915], ["O", 0.7271, 0.5762, 0.7294], ["O", 0.5829, 0.1281, 0.0591], ["Y", 0.3091, 0.2051, 0.1328], ["O", 0.7557, 0.3206, 0.0073], ["O", 0.0566, 0.723, 0.5221], ["Al", 0.451, 0.8969, 0.643], ["Al", 0.8882, 0.534, 0.7586], ["O", 0.3659, 0.08, 0.2706], ["O", 0.3735, 0.8243, 0.7583], ["Al", 0.5861, 0.5088, 0.7259], ["Al", 0.8199, 0.5718, 0.0637], ["O", 0.7096, 0.8209, 0.8183], ["O", 0.9362, 0.9523, 0.1641], ["O", 0.384, 0.9942, 0.0455], ["O", 0.449, 0.3332, 0.0433], ["O", 0.5978, 0.8859, 0.6065], ["O", 0.8973, 0.6803, 0.3655], ["O", 0.2611, 0.2356, 0.683], ["O", 0.0356, 0.1776, 0.8501], ["Al", 0.7183, 0.8868, 0.5067], ["Al", 0.5557, 0.6501, 0.0972], ["O", 0.1144, 0.8267, 0.7973], ["O", 0.7625, 0.0309, 0.5369], ["O", 0.8301, 0.7123, 0.1439], ["Al", 0.2064, 0.2933, 0.5505], ["Al", 0.5685, 0.563, 0.4358], ["O", 0.5191, 0.7588, 0.0002], ["Y", 0.6998, 0.0035, 0.7346], ["O", 0.7693, 0.1649, 0.8126], ["O", 0.1624, 0.978, 0.4837], ["O", 0.5058, 0.6995, 0.4264], ["Al", 0.1006, 0.0823, 0.3949], ["Al", 0.9175, 0.1251, 0.7772], ["O", 0.254, 0.3606, 0.1979], ["O", 0.1555, 0.8239, 0.1837], ["Al", 0.3668, 0.7591, 0.4132], ["Al", 0.8611, 0.8492, 0.0772], ["Al", 0.8068, 0.2707, 0.1427], ["Y", 0.3485, 0.0809, 0.4625], ["O", 0.0518, 0.5231, 0.7583], ["Al", 0.6218, 0.8525, 0.9403], ["O", 0.408, 0.8345, 0.2801], ["O", 0.4406, 0.2359, 0.495], ["Al", 0.4923, 0.0738, 0.9555], ["Al", 0.7633, 0.7223, 0.7239], ["Al", 0.8573, 0.1497, 0.5002], ["O", 0.1897, 0.1982, 0.4368], ["Al", 0.4434, 0.3802, 0.4995], ["O", 0.2161, 0.2224, 0.9738], ["O", 0.4456, 0.1807, 0.8524], ["O", 0.9146, 0.712, 0.7497], ["O", 0.9039, 0.4999, 0.1697], ["O", 0.7079, 0.8347, 0.3655], ["O", 0.7954, 0.7725, 0.5746], ["O", 0.3365, 0.4097, 0.848], ["O", 0.4851, 0.6014, 0.7778], ["O", 0.7861, 0.1184, 0.1857], ["O", 0.8526, 0.3777, 0.7529], ["O", 0.947, 0.101, 0.3854], ["O", 0.2515, 0.6631, 0.3987], ["O", 0.7329, 0.3461, 0.2521], ["Al", 0.3545, 0.6691, 0.7697], ["O", 0.9524, 0.8045, 0.9656], ["Y", 0.3088, 0.5084, 0.0167], ["Y", 0.5794, 0.4043, 0.1667], ["Y", 0.0705, 0.4127, 0.1623], ["O", 0.291, 0.4201, 0.5035], ["O", 0.545, 0.4777, 0.5738], ["Y", 0.3018, 0.5049, 0.3045], ["Y", 0.0668, 0.6341, 0.9056], ["O", 0.6197, 0.7128, 0.2166], ["O", 0.6658, 0.5489, 0.0665], ["O", 0.1867, 0.5793, 0.1643], ["O", 0.8828, 0.5583, 0.9228], ["O", 0.5984, 0.3749, 0.816], ["O", 0.487, 0.4532, 0.3604], ["O", 0.443, 0.5541, 0.1481], ["O", 0.9327, 0.1778, 0.6318], ["Al", 0.1506, 0.103, 0.912], ["Al", 0.963, 0.8457, 0.8172], ["O", 0.9575, 0.2501, 0.1706], ["O", 0.2579, 0.6542, 0.6526], ["Y", 0.8591, 0.4585, 0.3636], ["O", 0.9103, 0.5326, 0.5757], ["Al", 0.9247, 0.3378, 0.6157], ["O", 0.5594, 0.9731, 0.869], ["Al", 0.3488, 0.1299, 0.7417], ["Al", 0.9384, 0.1016, 0.2238], ["Al", 0.092, 0.9488, 0.1491], ["Al", 0.9094, 0.6815, 0.522], ["O", 0.1298, 0.9844, 0.0042], ["O", 0.2529, 0.0349, 0.8191], ["O", 0.8451, 0.304, 0.4855], ["O", 0.7069, 0.5717, 0.3745], ["Al", 0.7606, 0.7019, 0.2926], ["Y", 0.1509, 0.351, 0.8233], ["O", 0.1065, 0.0748, 0.2349], ["Al", 0.6739, 0.0345, 0.1309], ["Al", 0.4224, 0.9659, 0.1964], ["O", 0.7265, 0.9172, 0.0412]]}, "run_times": ["r²SCAN and HSE06 on the channel's crystal in our DFT code (8 atoms): 26 s on 16 vCPUs (Intel Xeon).", "melt and quench of the insulator on the channel with PET-MAD, 10 runs (229 atoms): 695 to 1,360 s each on 16 vCPUs (AMD EPYC, Intel Xeon).", "r²SCAN relaxation of the stack in our DFT code, 10 runs (229 atoms): 89 to 233 s each on 16 vCPUs (AMD EPYC, Intel Xeon).", "melt, quench and vibrations of the glass with PET-MAD, on its energy's gradient, 6 runs (115 atoms): 2,266 to 3,329 s each on 4 vCPUs (AMD EPYC, Intel Xeon).", "r²SCAN relaxation of the glass in our DFT code, 6 runs (115 atoms): 130 to 375 s each on 16 vCPUs (Intel Xeon).", "levels of the glass in our DFT code, once with HSE06 and twice with dielectric-dependent PBE0, 6 runs (115 atoms): 246 to 623 s each on 16 vCPUs (Intel Xeon)."]}